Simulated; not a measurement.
{"series": "On the (111) face of a fluorite difluoride, a metal atom takes 2 C₂H₅ in exchange for the surface's halide", "what_changes": "the compound", "about": "These values are gathered from the members' own records, and the series may have further members that aren't given here. A pair of members is compared in the methods that have both. The methods disagree on it if two put it in opposite orders, each by more than any stated margin, and it's otherwise too close to tell if one is within that margin. Signs are counted likewise. A percentage is null where the mean size is within the margin. Agreement between methods doesn't show that they're right.", "quantities": [{"quantity": "the energy to take up the last ligand from its acid, in eV", "methods_and_checks": ["A model of a step in thermal atomic layer etching. Materials and reagents are varied systematically, so this pair needn't be a known or workable etch. Each value is the energy of its equation's right side less the left, so a large positive one is a very unfavourable step. What isn't in square brackets is a gas. Each gas is the one written molecule, though some would condense or form dimers, as those of Al and Ga do strongly. Plane-wave PAW DFT, with no zero-point terms. Learned potentials proposed the structures, r²SCAN+rVV10 converged them, and any other method is a single point on those. RPBE has no dispersion term, so can put a state that dispersion binds, as it does a large adsorbed molecule, far too high. This sort missed our check against the temperatures at which chlorosilanes and TiCl₄ begin to etch fluoride powders, which tests only an order. Over 17 cases, the energy of an atom's whole removal from one flat face in r²SCAN+rVV10 put 28 of 38 like pairs (74%) in the measured order, where the mark was 75% and chance gives 50%. Those cases rest on seven slabs, and no other ligand or sort of surface was tested. With two or more ligands on the atom, one search alone can miss a far lower form. "], "members": [{"member": "BaF₂", "note": "[Ba with 1 C₂H₅] + C₂H₆ → [Ba with 2 C₂H₅] + HF. With 2 C₂H₅, a form with a ligand on a neighbouring atom may lie lower.", "r²SCAN+rVV10": 3.24, "HSE06-D3(BJ)": 3.09, "rev-vdW-DF2": 3.2, "RPBE": 3.51, "ωB97M-V": 3.17}, {"member": "CaF₂", "note": "[Ca with 1 C₂H₅] + C₂H₆ → [Ca with 2 C₂H₅] + HF. With 2 C₂H₅, a form with a ligand on a neighbouring atom may lie lower.", "r²SCAN+rVV10": 3.35, "HSE06-D3(BJ)": 3.19, "rev-vdW-DF2": 3.3, "RPBE": 3.62, "ωB97M-V": 3.29}, {"member": "CdF₂", "note": "One of its states wasn't found as a sound minimum, though it may have one."}, {"member": "PbF₂", "note": "[Pb with 1 C₂H₅] + C₂H₆ → [Pb with 2 C₂H₅] + HF. With 1 C₂H₅, 4 of the surface's own F have gone to new sites, and that state's energy includes this, on which the methods can differ much. With 2 C₂H₅, 1 of the surface's own F has gone to a new site, and that state's energy includes this, on which the methods can differ much. By a learned potential, the surface with 2 C₂H₅ on its Pb atom and 2 F fewer is metastable by about 1.8 eV. With a first anionic ligand this site rebuilds locally, which in three cases gained only 0.1 to 0.2 eV in r²SCAN+rVV10. The other methods probably differ mostly over that, and not over the exchange. The vacancy rebuilds likewise. The whole face can rebuild to a lower form. Its own record lists a doubt.", "r²SCAN+rVV10": 2.51, "HSE06-D3(BJ)": 1.96, "rev-vdW-DF2": 2.04, "RPBE": 1.8, "ωB97M-V": 2.43}, {"member": "SrF₂", "note": "[Sr with 1 C₂H₅] + C₂H₆ → [Sr with 2 C₂H₅] + HF. With 2 C₂H₅, a form with a ligand on a neighbouring atom may lie lower.", "r²SCAN+rVV10": 3.31, "HSE06-D3(BJ)": 3.15, "rev-vdW-DF2": 3.27, "RPBE": 3.59, "ωB97M-V": 3.24}], "agreement": {"margin": 0.03, "all methods but RPBE": {"on_each_member's_sign": {"agree": 4, "disagree": 0}, "on_each_pair's_order": {"agree": 5, "disagree": 0, "too_close_to_tell": 1}}, "all methods": {"on_each_member's_sign": {"agree": 4, "disagree": 0}, "on_each_pair's_order": {"agree": 5, "disagree": 0, "too_close_to_tell": 1}}, "HSE06-D3(BJ) against r²SCAN+rVV10": {"on_each_member's_sign": {"agree": 4, "disagree": 0}, "on_each_pair's_order": {"agree": 6, "disagree": 0}, "mean_difference": -0.255, "mean_absolute_difference_as_percent_of_the_mean_size": 8.2, "mean_absolute_difference_in_changes_between_members_as_percent_of_their_mean_size": 46.3}, "rev-vdW-DF2 against r²SCAN+rVV10": {"on_each_member's_sign": {"agree": 4, "disagree": 0}, "on_each_pair's_order": {"agree": 5, "disagree": 0, "too_close_to_tell": 1}, "mean_difference": -0.15, "mean_absolute_difference_as_percent_of_the_mean_size": 4.8, "mean_absolute_difference_in_changes_between_members_as_percent_of_their_mean_size": 50.2}, "ωB97M-V against r²SCAN+rVV10": {"on_each_member's_sign": {"agree": 4, "disagree": 0}, "on_each_pair's_order": {"agree": 6, "disagree": 0}, "mean_difference": -0.07, "mean_absolute_difference_as_percent_of_the_mean_size": 2.3, "mean_absolute_difference_in_changes_between_members_as_percent_of_their_mean_size": 2.3}, "RPBE against r²SCAN+rVV10": {"on_each_member's_sign": {"agree": 4, "disagree": 0}, "on_each_pair's_order": {"agree": 5, "disagree": 0, "too_close_to_tell": 1}, "mean_difference": 0.0275, "mean_absolute_difference_as_percent_of_the_mean_size": 12.3, "mean_absolute_difference_in_changes_between_members_as_percent_of_their_mean_size": 114.7}}}, {"quantity": "the energy for the atom to leave with its ligands, in eV", "methods_and_checks": ["A model of a step in thermal atomic layer etching. Materials and reagents are varied systematically, so this pair needn't be a known or workable etch. Each value is the energy of its equation's right side less the left, so a large positive one is a very unfavourable step. What isn't in square brackets is a gas. Each gas is the one written molecule, though some would condense or form dimers, as those of Al and Ga do strongly. Plane-wave PAW DFT, with no zero-point terms. Learned potentials proposed the structures, r²SCAN+rVV10 converged them, and any other method is a single point on those. RPBE has no dispersion term, so can put a state that dispersion binds, as it does a large adsorbed molecule, far too high. This sort missed our check against the temperatures at which chlorosilanes and TiCl₄ begin to etch fluoride powders, which tests only an order. Over 17 cases, the energy of an atom's whole removal from one flat face in r²SCAN+rVV10 put 28 of 38 like pairs (74%) in the measured order, where the mark was 75% and chance gives 50%. Those cases rest on seven slabs, and no other ligand or sort of surface was tested. With two or more ligands on the atom, one search alone can miss a far lower form. "], "members": [{"member": "BaF₂", "note": "[Ba with 2 C₂H₅] → [vacancy] + Ba(C₂H₅)₂. With 2 C₂H₅, a form with a ligand on a neighbouring atom may lie lower.", "r²SCAN+rVV10": 5.32, "HSE06-D3(BJ)": 5.34, "rev-vdW-DF2": 4.8, "RPBE": 3.14, "ωB97M-V": 5.67}, {"member": "CaF₂", "note": "[Ca with 2 C₂H₅] → [vacancy] + Ca(C₂H₅)₂. With 2 C₂H₅, a form with a ligand on a neighbouring atom may lie lower.", "r²SCAN+rVV10": 5.66, "HSE06-D3(BJ)": 5.71, "rev-vdW-DF2": 5.03, "RPBE": 3.34, "ωB97M-V": 5.81}, {"member": "CdF₂", "note": "One of its states wasn't found as a sound minimum, though it may have one."}, {"member": "PbF₂", "note": "[Pb with 2 C₂H₅] → [vacancy] + Pb(C₂H₅)₂. With 2 C₂H₅, 1 of the surface's own F has gone to a new site, and that state's energy includes this, on which the methods can differ much. By a learned potential, the surface with 2 C₂H₅ on its Pb atom and 2 F fewer is metastable by about 1.8 eV. With a first anionic ligand this site rebuilds locally, which in three cases gained only 0.1 to 0.2 eV in r²SCAN+rVV10. The other methods probably differ mostly over that, and not over the exchange. The vacancy rebuilds likewise. The whole face can rebuild to a lower form. Its own record lists a doubt.", "r²SCAN+rVV10": 1.3, "HSE06-D3(BJ)": 1.56, "rev-vdW-DF2": 1.35, "RPBE": 0.18, "ωB97M-V": 1.24}, {"member": "SrF₂", "note": "[Sr with 2 C₂H₅] → [vacancy] + Sr(C₂H₅)₂. With 2 C₂H₅, a form with a ligand on a neighbouring atom may lie lower.", "r²SCAN+rVV10": 5.97, "HSE06-D3(BJ)": 5.97, "rev-vdW-DF2": 5.35, "RPBE": 3.68, "ωB97M-V": 6.15}], "agreement": {"margin": 0.03, "all methods but RPBE": {"on_each_member's_sign": {"agree": 4, "disagree": 0}, "on_each_pair's_order": {"agree": 6, "disagree": 0}}, "all methods": {"on_each_member's_sign": {"agree": 4, "disagree": 0}, "on_each_pair's_order": {"agree": 6, "disagree": 0}}, "HSE06-D3(BJ) against r²SCAN+rVV10": {"on_each_member's_sign": {"agree": 4, "disagree": 0}, "on_each_pair's_order": {"agree": 6, "disagree": 0}, "mean_difference": 0.0825, "mean_absolute_difference_as_percent_of_the_mean_size": 1.8, "mean_absolute_difference_in_changes_between_members_as_percent_of_their_mean_size": 5.6}, "rev-vdW-DF2 against r²SCAN+rVV10": {"on_each_member's_sign": {"agree": 4, "disagree": 0}, "on_each_pair's_order": {"agree": 6, "disagree": 0}, "mean_difference": -0.43, "mean_absolute_difference_as_percent_of_the_mean_size": 10.0, "mean_absolute_difference_in_changes_between_members_as_percent_of_their_mean_size": 14.9}, "ωB97M-V against r²SCAN+rVV10": {"on_each_member's_sign": {"agree": 4, "disagree": 0}, "on_each_pair's_order": {"agree": 6, "disagree": 0}, "mean_difference": 0.155, "mean_absolute_difference_as_percent_of_the_mean_size": 4.1, "mean_absolute_difference_in_changes_between_members_as_percent_of_their_mean_size": 8.8}, "RPBE against r²SCAN+rVV10": {"on_each_member's_sign": {"agree": 4, "disagree": 0}, "on_each_pair's_order": {"agree": 6, "disagree": 0}, "mean_difference": -1.98, "mean_absolute_difference_as_percent_of_the_mean_size": 43.3, "mean_absolute_difference_in_changes_between_members_as_percent_of_their_mean_size": 25.9}}}, {"quantity": "the energy of the whole removal from this site, in eV", "methods_and_checks": ["A model of a step in thermal atomic layer etching. Materials and reagents are varied systematically, so this pair needn't be a known or workable etch. Each value is the energy of its equation's right side less the left, so a large positive one is a very unfavourable step. What isn't in square brackets is a gas. Each gas is the one written molecule, though some would condense or form dimers, as those of Al and Ga do strongly. Plane-wave PAW DFT, with no zero-point terms. Learned potentials proposed the structures, r²SCAN+rVV10 converged them, and any other method is a single point on those. RPBE has no dispersion term, so can put a state that dispersion binds, as it does a large adsorbed molecule, far too high. This sort missed our check against the temperatures at which chlorosilanes and TiCl₄ begin to etch fluoride powders, which tests only an order. Over 17 cases, the energy of an atom's whole removal from one flat face in r²SCAN+rVV10 put 28 of 38 like pairs (74%) in the measured order, where the mark was 75% and chance gives 50%. Those cases rest on seven slabs, and no other ligand or sort of surface was tested. With two or more ligands on the atom, one search alone can miss a far lower form. "], "members": [{"member": "BaF₂", "note": "[surface] + 2 C₂H₆ → [vacancy] + Ba(C₂H₅)₂ + 2 HF.", "r²SCAN+rVV10": 11.82, "HSE06-D3(BJ)": 11.53, "rev-vdW-DF2": 11.22, "RPBE": 10.13, "ωB97M-V": 12.03}, {"member": "CaF₂", "note": "[surface] + 2 C₂H₆ → [vacancy] + Ca(C₂H₅)₂ + 2 HF.", "r²SCAN+rVV10": 12.35, "HSE06-D3(BJ)": 12.09, "rev-vdW-DF2": 11.62, "RPBE": 10.51, "ωB97M-V": 12.39}, {"member": "CdF₂", "note": "[surface] + 2 C₂H₆ → [vacancy] + Cd(C₂H₅)₂ + 2 HF.", "r²SCAN+rVV10": 6.5, "HSE06-D3(BJ)": 5.69, "rev-vdW-DF2": 5.34, "RPBE": 4.11, "ωB97M-V": 6.36}, {"member": "PbF₂", "note": "[surface] + 2 C₂H₆ → [vacancy] + Pb(C₂H₅)₂ + 2 HF. With a first anionic ligand this site rebuilds locally, which in three cases gained only 0.1 to 0.2 eV in r²SCAN+rVV10. The other methods probably differ mostly over that, and not over the exchange. The vacancy rebuilds likewise. The whole face can rebuild to a lower form. Its own record lists a doubt.", "r²SCAN+rVV10": 6.05, "HSE06-D3(BJ)": 6.1, "rev-vdW-DF2": 6.46, "RPBE": 6.23, "ωB97M-V": 5.93}, {"member": "SrF₂", "note": "[surface] + 2 C₂H₆ → [vacancy] + Sr(C₂H₅)₂ + 2 HF.", "r²SCAN+rVV10": 12.59, "HSE06-D3(BJ)": 12.28, "rev-vdW-DF2": 11.89, "RPBE": 10.81, "ωB97M-V": 12.64}], "agreement": {"margin": 0.03, "all methods but RPBE": {"on_each_member's_sign": {"agree": 5, "disagree": 0}, "on_each_pair's_order": {"agree": 9, "disagree": 1}}, "all methods": {"on_each_member's_sign": {"agree": 5, "disagree": 0}, "on_each_pair's_order": {"agree": 9, "disagree": 1}}, "HSE06-D3(BJ) against r²SCAN+rVV10": {"on_each_member's_sign": {"agree": 5, "disagree": 0}, "on_each_pair's_order": {"agree": 9, "disagree": 1}, "mean_difference": -0.324, "mean_absolute_difference_as_percent_of_the_mean_size": 3.5, "mean_absolute_difference_in_changes_between_members_as_percent_of_their_mean_size": 9.4}, "rev-vdW-DF2 against r²SCAN+rVV10": {"on_each_member's_sign": {"agree": 5, "disagree": 0}, "on_each_pair's_order": {"agree": 9, "disagree": 1}, "mean_difference": -0.556, "mean_absolute_difference_as_percent_of_the_mean_size": 7.3, "mean_absolute_difference_in_changes_between_members_as_percent_of_their_mean_size": 17.3}, "ωB97M-V against r²SCAN+rVV10": {"on_each_member's_sign": {"agree": 5, "disagree": 0}, "on_each_pair's_order": {"agree": 10, "disagree": 0}, "mean_difference": 0.008, "mean_absolute_difference_as_percent_of_the_mean_size": 1.1, "mean_absolute_difference_in_changes_between_members_as_percent_of_their_mean_size": 4.6}, "RPBE against r²SCAN+rVV10": {"on_each_member's_sign": {"agree": 5, "disagree": 0}, "on_each_pair's_order": {"agree": 9, "disagree": 1}, "mean_difference": -1.5, "mean_absolute_difference_as_percent_of_the_mean_size": 16.0, "mean_absolute_difference_in_changes_between_members_as_percent_of_their_mean_size": 27.9}}}, {"quantity": "the energy of the whole removal from the bulk crystal, in eV", "methods_and_checks": ["A model of a step in thermal atomic layer etching. Materials and reagents are varied systematically, so this pair needn't be a known or workable etch. Each value is the energy of its equation's right side less the left, so a large positive one is a very unfavourable step. What isn't in square brackets is a gas. Each gas is the one written molecule, though some would condense or form dimers, as those of Al and Ga do strongly. Plane-wave PAW DFT, with no zero-point terms. Learned potentials proposed the structures, r²SCAN+rVV10 converged them, and any other method is a single point on those. RPBE has no dispersion term, so can put a state that dispersion binds, as it does a large adsorbed molecule, far too high. This sort missed our check against the temperatures at which chlorosilanes and TiCl₄ begin to etch fluoride powders, which tests only an order. Over 17 cases, the energy of an atom's whole removal from one flat face in r²SCAN+rVV10 put 28 of 38 like pairs (74%) in the measured order, where the mark was 75% and chance gives 50%. Those cases rest on seven slabs, and no other ligand or sort of surface was tested. With two or more ligands on the atom, one search alone can miss a far lower form. "], "members": [{"member": "BaF₂", "note": "[Ba's share of the crystal] + 2 C₂H₆ → Ba(C₂H₅)₂ + 2 HF.", "r²SCAN+rVV10": 9.87, "HSE06-D3(BJ)": 9.69, "rev-vdW-DF2": 9.41, "RPBE": 8.62, "ωB97M-V": 9.99}, {"member": "CaF₂", "note": "[Ca's share of the crystal] + 2 C₂H₆ → Ca(C₂H₅)₂ + 2 HF.", "r²SCAN+rVV10": 10.42, "HSE06-D3(BJ)": 10.2, "rev-vdW-DF2": 9.83, "RPBE": 8.96, "ωB97M-V": 10.33}, {"member": "CdF₂", "note": "[Cd's share of the crystal] + 2 C₂H₆ → Cd(C₂H₅)₂ + 2 HF.", "r²SCAN+rVV10": 5.02, "HSE06-D3(BJ)": 4.42, "rev-vdW-DF2": 4.09, "RPBE": 3.2, "ωB97M-V": 4.84}, {"member": "PbF₂", "note": "[Pb's share of the crystal] + 2 C₂H₆ → Pb(C₂H₅)₂ + 2 HF. Its own record lists a doubt.", "r²SCAN+rVV10": 5.78, "HSE06-D3(BJ)": 5.36, "rev-vdW-DF2": 5.43, "RPBE": 4.7, "ωB97M-V": 5.56}, {"member": "SrF₂", "note": "[Sr's share of the crystal] + 2 C₂H₆ → Sr(C₂H₅)₂ + 2 HF.", "r²SCAN+rVV10": 10.43, "HSE06-D3(BJ)": 10.21, "rev-vdW-DF2": 9.87, "RPBE": 9.05, "ωB97M-V": 10.4}], "agreement": {"margin": 0.03, "all methods but RPBE": {"on_each_member's_sign": {"agree": 5, "disagree": 0}, "on_each_pair's_order": {"agree": 9, "disagree": 0, "too_close_to_tell": 1}}, "all methods": {"on_each_member's_sign": {"agree": 5, "disagree": 0}, "on_each_pair's_order": {"agree": 9, "disagree": 0, "too_close_to_tell": 1}}, "HSE06-D3(BJ) against r²SCAN+rVV10": {"on_each_member's_sign": {"agree": 5, "disagree": 0}, "on_each_pair's_order": {"agree": 9, "disagree": 0, "too_close_to_tell": 1}, "mean_difference": -0.328, "mean_absolute_difference_as_percent_of_the_mean_size": 3.9, "mean_absolute_difference_in_changes_between_members_as_percent_of_their_mean_size": 6.7}, "rev-vdW-DF2 against r²SCAN+rVV10": {"on_each_member's_sign": {"agree": 5, "disagree": 0}, "on_each_pair's_order": {"agree": 9, "disagree": 0, "too_close_to_tell": 1}, "mean_difference": -0.578, "mean_absolute_difference_as_percent_of_the_mean_size": 7.0, "mean_absolute_difference_in_changes_between_members_as_percent_of_their_mean_size": 8.3}, "ωB97M-V against r²SCAN+rVV10": {"on_each_member's_sign": {"agree": 5, "disagree": 0}, "on_each_pair's_order": {"agree": 9, "disagree": 0, "too_close_to_tell": 1}, "mean_difference": -0.08, "mean_absolute_difference_as_percent_of_the_mean_size": 1.5, "mean_absolute_difference_in_changes_between_members_as_percent_of_their_mean_size": 5.4}, "RPBE against r²SCAN+rVV10": {"on_each_member's_sign": {"agree": 5, "disagree": 0}, "on_each_pair's_order": {"agree": 9, "disagree": 0, "too_close_to_tell": 1}, "mean_difference": -1.4, "mean_absolute_difference_as_percent_of_the_mean_size": 16.8, "mean_absolute_difference_in_changes_between_members_as_percent_of_their_mean_size": 10.9}}}, {"quantity": "the energy to take up the last ligand from another reagent, in eV", "methods_and_checks": ["A model of a step in thermal atomic layer etching. Materials and reagents are varied systematically, so this pair needn't be a known or workable etch. Each value is the energy of its equation's right side less the left, so a large positive one is a very unfavourable step. What isn't in square brackets is a gas. Each gas is the one written molecule, though some would condense or form dimers, as those of Al and Ga do strongly. Plane-wave PAW DFT, with no zero-point terms. Learned potentials proposed the structures, r²SCAN+rVV10 converged them, and any other method is a single point on those. RPBE has no dispersion term, so can put a state that dispersion binds, as it does a large adsorbed molecule, far too high. This sort missed our check against the temperatures at which chlorosilanes and TiCl₄ begin to etch fluoride powders, which tests only an order. Over 17 cases, the energy of an atom's whole removal from one flat face in r²SCAN+rVV10 put 28 of 38 like pairs (74%) in the measured order, where the mark was 75% and chance gives 50%. Those cases rest on seven slabs, and no other ligand or sort of surface was tested. With two or more ligands on the atom, one search alone can miss a far lower form. "], "members": [{"member": "CaF₂", "note": "[Ca with 1 C₂H₅] + Zn(C₂H₅)₂ → [Ca with 2 C₂H₅] + ZnF(C₂H₅). With 2 C₂H₅, a form with a ligand on a neighbouring atom may lie lower.", "r²SCAN+rVV10": 2.03, "HSE06-D3(BJ)": 1.97, "rev-vdW-DF2": 2.03, "RPBE": 2.34, "ωB97M-V": 2.03}, {"member": "CdF₂", "note": "One of its states wasn't found as a sound minimum, though it may have one."}, {"member": "PbF₂", "note": "[Pb with 1 C₂H₅] + Zn(C₂H₅)₂ → [Pb with 2 C₂H₅] + ZnF(C₂H₅). With 1 C₂H₅, 4 of the surface's own F have gone to new sites, and that state's energy includes this, on which the methods can differ much. With 2 C₂H₅, 1 of the surface's own F has gone to a new site, and that state's energy includes this, on which the methods can differ much. By a learned potential, the surface with 2 C₂H₅ on its Pb atom and 2 F fewer is metastable by about 1.8 eV. With a first anionic ligand this site rebuilds locally, which in three cases gained only 0.1 to 0.2 eV in r²SCAN+rVV10. The other methods probably differ mostly over that, and not over the exchange. The vacancy rebuilds likewise. The whole face can rebuild to a lower form. Its own record lists a doubt.", "r²SCAN+rVV10": 1.19, "HSE06-D3(BJ)": 0.74, "rev-vdW-DF2": 0.78, "RPBE": 0.51, "ωB97M-V": 1.17}, {"member": "SrF₂", "note": "[Sr with 1 C₂H₅] + Zn(C₂H₅)₂ → [Sr with 2 C₂H₅] + ZnF(C₂H₅). With 2 C₂H₅, a form with a ligand on a neighbouring atom may lie lower.", "r²SCAN+rVV10": 1.99, "HSE06-D3(BJ)": 1.93, "rev-vdW-DF2": 2.0, "RPBE": 2.31, "ωB97M-V": 1.97}], "agreement": {"margin": 0.03, "all methods but RPBE": {"on_each_member's_sign": {"agree": 3, "disagree": 0}, "on_each_pair's_order": {"agree": 2, "disagree": 0, "too_close_to_tell": 1}}, "all methods": {"on_each_member's_sign": {"agree": 3, "disagree": 0}, "on_each_pair's_order": {"agree": 2, "disagree": 0, "too_close_to_tell": 1}}, "HSE06-D3(BJ) against r²SCAN+rVV10": {"on_each_member's_sign": {"agree": 3, "disagree": 0}, "on_each_pair's_order": {"agree": 3, "disagree": 0}, "mean_difference": -0.19, "mean_absolute_difference_as_percent_of_the_mean_size": 10.9, "mean_absolute_difference_in_changes_between_members_as_percent_of_their_mean_size": 46.4}, "rev-vdW-DF2 against r²SCAN+rVV10": {"on_each_member's_sign": {"agree": 3, "disagree": 0}, "on_each_pair's_order": {"agree": 2, "disagree": 0, "too_close_to_tell": 1}, "mean_difference": -0.133, "mean_absolute_difference_as_percent_of_the_mean_size": 8.1, "mean_absolute_difference_in_changes_between_members_as_percent_of_their_mean_size": 50.0}, "ωB97M-V against r²SCAN+rVV10": {"on_each_member's_sign": {"agree": 3, "disagree": 0}, "on_each_pair's_order": {"agree": 3, "disagree": 0}, "mean_difference": -0.0133, "mean_absolute_difference_as_percent_of_the_mean_size": 0.8, "mean_absolute_difference_in_changes_between_members_as_percent_of_their_mean_size": 2.4}, "RPBE against r²SCAN+rVV10": {"on_each_member's_sign": {"agree": 3, "disagree": 0}, "on_each_pair's_order": {"agree": 2, "disagree": 0, "too_close_to_tell": 1}, "mean_difference": -0.0167, "mean_absolute_difference_as_percent_of_the_mean_size": 25.1, "mean_absolute_difference_in_changes_between_members_as_percent_of_their_mean_size": 119.0}}}, {"quantity": "the energy of the whole removal from this site by that reagent, in eV", "methods_and_checks": ["A model of a step in thermal atomic layer etching. Materials and reagents are varied systematically, so this pair needn't be a known or workable etch. Each value is the energy of its equation's right side less the left, so a large positive one is a very unfavourable step. What isn't in square brackets is a gas. Each gas is the one written molecule, though some would condense or form dimers, as those of Al and Ga do strongly. Plane-wave PAW DFT, with no zero-point terms. Learned potentials proposed the structures, r²SCAN+rVV10 converged them, and any other method is a single point on those. RPBE has no dispersion term, so can put a state that dispersion binds, as it does a large adsorbed molecule, far too high. This sort missed our check against the temperatures at which chlorosilanes and TiCl₄ begin to etch fluoride powders, which tests only an order. Over 17 cases, the energy of an atom's whole removal from one flat face in r²SCAN+rVV10 put 28 of 38 like pairs (74%) in the measured order, where the mark was 75% and chance gives 50%. Those cases rest on seven slabs, and no other ligand or sort of surface was tested. With two or more ligands on the atom, one search alone can miss a far lower form. "], "members": [{"member": "CaF₂", "note": "[surface] + 2 Zn(C₂H₅)₂ → [vacancy] + Ca(C₂H₅)₂ + 2 ZnF(C₂H₅).", "r²SCAN+rVV10": 9.71, "HSE06-D3(BJ)": 9.65, "rev-vdW-DF2": 9.09, "RPBE": 7.95, "ωB97M-V": 9.87}, {"member": "CdF₂", "note": "[surface] + 2 Zn(C₂H₅)₂ → [vacancy] + Cd(C₂H₅)₂ + 2 ZnF(C₂H₅).", "r²SCAN+rVV10": 3.86, "HSE06-D3(BJ)": 3.26, "rev-vdW-DF2": 2.81, "RPBE": 1.55, "ωB97M-V": 3.83}, {"member": "PbF₂", "note": "[surface] + 2 Zn(C₂H₅)₂ → [vacancy] + Pb(C₂H₅)₂ + 2 ZnF(C₂H₅). With a first anionic ligand this site rebuilds locally, which in three cases gained only 0.1 to 0.2 eV in r²SCAN+rVV10. The other methods probably differ mostly over that, and not over the exchange. The vacancy rebuilds likewise. The whole face can rebuild to a lower form. Its own record lists a doubt.", "r²SCAN+rVV10": 3.41, "HSE06-D3(BJ)": 3.67, "rev-vdW-DF2": 3.92, "RPBE": 3.67, "ωB97M-V": 3.4}, {"member": "SrF₂", "note": "[surface] + 2 Zn(C₂H₅)₂ → [vacancy] + Sr(C₂H₅)₂ + 2 ZnF(C₂H₅).", "r²SCAN+rVV10": 9.95, "HSE06-D3(BJ)": 9.85, "rev-vdW-DF2": 9.36, "RPBE": 8.25, "ωB97M-V": 10.11}], "agreement": {"margin": 0.03, "all methods but RPBE": {"on_each_member's_sign": {"agree": 4, "disagree": 0}, "on_each_pair's_order": {"agree": 5, "disagree": 1}}, "all methods": {"on_each_member's_sign": {"agree": 4, "disagree": 0}, "on_each_pair's_order": {"agree": 5, "disagree": 1}}, "HSE06-D3(BJ) against r²SCAN+rVV10": {"on_each_member's_sign": {"agree": 4, "disagree": 0}, "on_each_pair's_order": {"agree": 5, "disagree": 1}, "mean_difference": -0.125, "mean_absolute_difference_as_percent_of_the_mean_size": 3.8, "mean_absolute_difference_in_changes_between_members_as_percent_of_their_mean_size": 10.3}, "rev-vdW-DF2 against r²SCAN+rVV10": {"on_each_member's_sign": {"agree": 4, "disagree": 0}, "on_each_pair's_order": {"agree": 5, "disagree": 1}, "mean_difference": -0.438, "mean_absolute_difference_as_percent_of_the_mean_size": 10.3, "mean_absolute_difference_in_changes_between_members_as_percent_of_their_mean_size": 18.5}, "ωB97M-V against r²SCAN+rVV10": {"on_each_member's_sign": {"agree": 4, "disagree": 0}, "on_each_pair's_order": {"agree": 6, "disagree": 0}, "mean_difference": 0.07, "mean_absolute_difference_as_percent_of_the_mean_size": 1.3, "mean_absolute_difference_in_changes_between_members_as_percent_of_their_mean_size": 2.9}, "RPBE against r²SCAN+rVV10": {"on_each_member's_sign": {"agree": 4, "disagree": 0}, "on_each_pair's_order": {"agree": 5, "disagree": 1}, "mean_difference": -1.38, "mean_absolute_difference_as_percent_of_the_mean_size": 22.4, "mean_absolute_difference_in_changes_between_members_as_percent_of_their_mean_size": 30.5}}}]}